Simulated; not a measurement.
{"formula": "Ba2SbO2SI", "space_group": "P2_1/m", "property": "orbital make-up of the electronic states", "method": {"name": "r²SCAN+rVV10, with Löwdin's projections of the states", "program": "our DFT code", "known_error": "In our tests on 61 crystals, our DFT code and VASP agreed within 0.05 eV on a centre and 1 point on a share nine times in ten, but another choice of orbitals often changes a share by 10 to 60% of itself, and typically moves a centre by 0.1 eV, or by 0.3 for an early metal's d and 0.7 for a metal's p."}, "notes": ["Our DFT code projects the states on free atoms' orbitals, made orthogonal by Löwdin's method, and our own script averages over energy, so counts and shares are approximate.", "A shell's centre is the mean energy of the middle 80% of its filled states, over all its element's atoms, and its marks are the means around their 10% and 90% points. Its count includes its share of the bonds, so a formally empty shell has one too.", "What a shell has below the lowest energy that is counted, as in the 2s bands of N, O and F, is left out, so its count can be short.", "Energies are from the valence-band top, and states are counted down to −12 eV, or −17 for Ba 5p and Sb 5s. A shell may have gaps between its marks, so its centre is a mean and needn't be a level. Weight in a distant band can pull a mark far out, and the centre too.", "The shares of the highest filled and the lowest empty state are means over any states that are degenerate with them. Those within 0.3 eV can differ, since a flatter band nearby can outweigh that state.", "The rest of the states lies in shells that aren't named, such as most elements' outer s, or in no orbital, as between the atoms. Most metals' empty p shells aren't projected on, so their neighbours' counts and shares take in part of that weight.", "The empty d shell of Ba is projected on for the shares, and not for the counts.", "The d shell of Ba is wide enough to take in part of the neighbours' states, so its weight in the filled states can be too high.", "These states are calculated without spin–orbit coupling, which would split Ba 5p, I 5p and Sb 5p.", "The remaining notes are on the crystal's structure and ground state.", "The gap in r²SCAN+rVV10 is typically 20 to 30% too narrow, by our tests."], "values": {"filled_shells": {"Ba 5p": {"electrons_per_atom": 5.9, "centre_eV": -11.47, "lower_mark_eV": -12.2, "upper_mark_eV": -10.7}, "Sb 5s": {"electrons_per_atom": 1.4, "centre_eV": -6.69, "lower_mark_eV": -10.4, "upper_mark_eV": -0.6}, "Sb 5p": {"electrons_per_atom": 1.9, "centre_eV": -3.16, "lower_mark_eV": -5.6, "upper_mark_eV": -0.6}, "O 2p": {"electrons_per_atom": 5.2, "centre_eV": -2.39, "lower_mark_eV": -4.9, "upper_mark_eV": -1.1}, "S 3p": {"electrons_per_atom": 5.1, "centre_eV": -1.25, "lower_mark_eV": -3.9, "upper_mark_eV": -0.3}, "I 5p": {"electrons_per_atom": 5.7, "centre_eV": -1.58, "lower_mark_eV": -2.5, "upper_mark_eV": -0.5}}, "shares_within_0.3_eV_of_the_valence_band_top_percent": {"S 3p": 48, "O 2p": 16, "I 5p": 13, "Sb 5p": 8, "Sb 5s": 7, "Ba 5d": 4, "the rest": 4}, "shares_within_0.3_eV_of_the_conduction_band_bottom_percent": {"Sb 5p": 44, "O 2p": 17, "Ba 5d": 16, "S 3p": 6, "the rest": 16}, "shares_of_the_highest_filled_state_percent": {"S 3p": 47, "O 2p": 19, "I 5p": 11, "Sb 5p": 10, "Sb 5s": 7, "Ba 5d": 3, "the rest": 4}, "shares_of_the_lowest_empty_state_percent": {"Sb 5p": 45, "Ba 5d": 18, "O 2p": 17, "S 3p": 4, "the rest": 17}}, "structure": {"cell": {"a": 7.739, "b": 6.052, "c": 8.004, "beta": 92.65}, "sites": [["Ba", "2e", 0.0814, 0.25, 0.3423], ["Ba", "2e", 0.3342, 0.25, 0.8215], ["Sb", "2e", 0.6367, 0.25, 0.4666], ["O", "4f", 0.2041, 0.5121, 0.5838], ["S", "2e", 0.4716, 0.25, 0.2012], ["I", "2e", 0.8656, 0.25, 0.8992]], "relaxed_in": "r²SCAN+rVV10", "starting_structure": "a calculated one from the Open Quantum Materials Database"}, "ground_state": {"method": "r²SCAN+rVV10", "program": "our DFT code", "energy_above_hull_meV_per_atom": 0, "magnetic_order": "none"}, "notes_on_the_results": {"notes": ["The highest energy at which Ba 5p holds most of the states is −10.63 eV, and the next band begins 2.85 eV above that."]}, "run_times": {"this_property": ["Our DFT code, r²SCAN+rVV10 single point with density of states, 2 runs (14 atoms, 4×4×4 k-mesh, 441-point k-mesh for the density of states): 61 to 82 s each on 16 vCPUs (Intel Xeon).", "Of these, the runs added for the analysis of the shells (methods run: r²SCAN+rVV10) used 22 vCPU-minutes.", "Of these, the runs added for the analysis of the band edges (methods run: r²SCAN+rVV10) used 16 vCPU-minutes.", "A calculation may also rest on runs that weren't added for it."]}}